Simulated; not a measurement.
{"film": "amorphous In–W oxide (In:W = 5:1)", "defect": "an oxygen vacancy", "series": "Oxygen vacancies in amorphous In–W oxide (In:W = 5:1), from site to site", "method": "Plane-wave PAW DFT in our DFT code, at the one k-point (¼, ¼, ¼) and at the film's own fixed lattice. r²SCAN found the structures, with the middle of a smooth cutoff at 330 eV in the searches and then at 540 eV. HSE06, DD-PBE0 and HISS are single points at those structures, at 510 eV. DD-PBE0 has 1/ε∞ = 0.258 of exact exchange, by the film's calculated ε∞, and HISS is a double range-separated hybrid. An even number of electrons was relaxed without spin, and then tested for a lower magnetic state in r²SCAN, but in the hybrids' single points only at saddles with a narrow gap, and where W has about a fifth or more of r²SCAN's highest filled level. \"HSE06, relaxed\" is no single point, but has each structure converged again in HSE06. At each charge DFT relaxed starting structures about the site, and for a full shell that stayed there a learned potential proposed more. The lowest form at the site was taken, which needn't be the lowest in the cell. Where hops were searched, it then settled, step by step, into any lower minimum that it reaches with its electrons kept, either over less than 0.2 eV or, if that minimum is no hop away, by a way no higher than its lowest hop. Values are for the settled form unless they say otherwise. No search was made for single electrons on one or two W ions, which r²SCAN may not hold. A vacancy lies at that O site of the perfect film which is left over when all O are matched to those by the least movement, so it can move while trapped electrons stay on some of the same metals. An ionised one often settles at another site, and its main level then includes that move. Annealing, which wasn't done, would let an ionised one find lower sites and the glass close up further about it, and so raise its levels. Where no other start held two electrons, some moved metals or an O by 1 to 3 Å to make room for them, and how fast such a form arises is unknown. A formation energy has the Fermi level at the conduction edge, counts O from ½O₂ and H from ½H₂ at rest, and has Kumagai and Oba's correction for a charge's images. A level (q/q′) is the Fermi level at which those charges tie. Levels are counted from the same method's conduction edge in the perfect cell, with its atoms at rest, so a negative one is in the gap and a positive one in the band. That edge is at Γ, from a 2×2×2 mesh. Electrons that spread over more than a quarter of the atoms are the band's, and give no value. Atoms' shares and charges, lengths and harmonic wavenumbers are r²SCAN's. A free energy adds the ideal gas and three modes for each atom that comes or goes, and no other change in the film's vibrations or edges. To see whether the glass itself had relaxed, each full shell's form was undone, with any missing O put back in the best of up to 25 holes. A form one hop away wasn't, and may include such a gain. It's the end of one of the lowest few hops, and others may end lower. A metal counts as bonded to O and to H within 2.65 and 2.45 Å for In and 2.55 and 2.25 Å for W. A bond to O is broken or made if it passes that by 0.15 Å on both sides. Coordinates are in Å from the O, the vacant site, the H or the middle of two H.", "film's_making": "The film is modelled by 6 cubic and periodic cells of 165 atoms, with no surface and no hydrogen of their own. They're fully oxidised (In at +3, W at +6), so no cation dopes them, and they have no carriers. A learned potential cooled each from a melt, at 30 K/ps from 1,900 to 700 K, at no pressure. Its cations began mixed at random, and cells so small can't show whether they would separate. r²SCAN relaxed the cells to zero pressure, though a cube keeps a shear stress, mostly of 1 to 2 GPa, and aged them: it put a vacancy (neutral, and +2) or a proton at each O, or a hydride beside each metal atom, relaxed, undid that and relaxed again, and kept forms that were over 0.04 eV lower with no O–O or metal–metal bond. A wider search can still find lower ones. A sputtered or ALD film isn't made so, and its structure may differ.", "known_errors": "A random sample of defects was repeated, across some tens of amorphous oxides of In or Sn with various other cations. At the same structures, 34 r²SCAN levels differed in VASP by 0.03 eV, and 70 formation energies by 0.05 (root mean squares; 2 and 4% of the gap). From each method's conduction edge, 136 levels lay on average 0.53 eV higher in r²SCAN than in the RPA with G₀W₀'s edge, and 0.38 higher in HSE06 (20 and 14% of G₀W₀'s gap). DD-PBE0's and HISS's differed from the RPA's by 2 and 4% of it (root mean squares), though their gaps are 19 and 23% wider. None of those was a one-electron level, or that of a hydroxyl's own search. The following tests are of the same methods in amorphous In–Ga–Zn oxides, and not in this film. At 34 sites r²SCAN's search was repeated with twice the effort and another seed. Of their 60 forms, 49 kept their energy within 0.05 eV. Seven came out lower, by up to 0.4 eV (about 30% of r²SCAN's gap), and four higher, by up to 0.75. Forms in five compositions were relaxed again in cells eight times as large, in r²SCAN at the lower cutoff and with no new search. Some bare vacancies then gave their electrons to the band, and fell by 0.4 to 1.5 eV (30% of r²SCAN's gap or more), so the small cell can hold forms that a film wouldn't. They were all three neutral ones whose filled level lay within 0.3 eV of the conduction edge, three of 13 from there to 0.7, and seven of nine at +1 within 0.6, but none of 13 deeper forms. With electrons kept at the defect, 39 levels moved by 0.05 eV (root mean square; 4% of that gap), and 81 formation energies by 0.06, but 20 others, in which more than five atoms move over 0.5 Å, by 0.18 (15%). Where the ionised vacancy barely stays at its site, how far it settles depends on the search. ", "lab_check": "Nothing that this method gives for defects in this film has been checked against measurements. Against six measured amorphous oxides with Sn or Mg, HSE06's gaps were on average 31% too narrow, and HISS's and DD-PBE0's 12 and 15% off (root mean squares). What follows is of the same method in oxides of In, Ga and Zn alone. We found no measured thermodynamic level or formation energy of this defect in an amorphous film, so those and their trends with composition are unchecked. In crystalline ZnO, each method makes the vacancy deep, with no stable +1 charge, as is observed. Its filled level's depth there was 32% (1.0 eV) less than its absorption peak's energy in HSE06, which misses our bar of 0.8 eV, and 9 to 11% less in DD-PBE0 and HISS. With no bar set, 53 neutral vacancies' filled levels in amorphous InGaZnO₄ were compared with the mean optical depths of states in two sorts of transistor, which were put down to vacancies only by comparison with DFT. On average HSE06's were 17 and 31% too shallow, DD-PBE0's 36 and 13% too deep, and HISS's within 15%. HSE06's gap of amorphous InGaZnO₄ is 21% under measured ones, and DD-PBE0's and HISS's are 8 to 9% over.", "cell": {"atoms": "In50 W10 O105", "side_Å": 13.17, "film's_density_g/cm³": 6.73}, "site": "cell 5, site 138 (In2W2), an O that was chosen at random, apart from its cell's others", "that_O_in_the_perfect_film": {"its_metals_(and_how_many_O_each_has)": "W at 1.97 Å (5 O), In at 2.20 Å (6 O), W at 2.35 Å (6 O), In at 2.52 Å (6 O)", "Bader_charge_e": -1.25, "electron's_potential_energy_over_the_mean_at_O_eV": -0.01, "atoms_within_3.5_Å_xyz": "O 0.00 0.00 0.00; W -1.56 -1.07 0.56; In 0.51 -0.44 -2.09; W 0.45 2.26 -0.46; O -0.39 -2.43 -0.34; In 1.51 -1.92 0.61; O -0.46 1.64 -2.00; O -1.98 0.23 1.75; O 2.01 1.32 -1.36; O -1.01 2.63 0.55; O -2.73 -0.79 -0.70; O 0.44 -1.69 2.36; O 1.71 2.21 0.99; O 2.37 -1.38 -1.32; O 2.95 -0.59 1.45"}, "cell's_gap_eV": {"r²SCAN": 1.72, "HSE06": 2.72, "DD-PBE0": 3.5, "HISS": 3.62, "HSE06, relaxed": 2.77}, "calculated_static_permittivity_in_the_correction": 15.1, "charges": [{"charge": "+2", "starting_structures": "22, of which 22 went to another place or bonding", "has_settled_at_another_O_site": {"its_metals_(and_how_many_O_each_has)": "W at 2.01 Å (5 O), In at 2.14 Å (5 O), In at 2.18 Å (6 O)", "Bader_charge_e": -1.27, "electron's_potential_energy_over_the_mean_at_O_eV": 0.19}, "from_the_chosen_site_Å": 2.48, "film's_change": {"furthest_move": "O by 1.42 Å", "move_over_0.5_Å": "2 O and 1 In", "bonds_broken": "3 In–O", "bonds_made": "2 In–O"}, "atoms_within_3.5_Å_xyz": "O 0.16 1.36 0.27; W -1.53 1.45 0.95; In 1.95 0.46 1.20; In -0.69 -1.24 -2.08; O -2.02 -0.13 1.58; O -0.63 0.77 -2.41; In 0.94 1.95 -1.76; O 2.66 0.98 -0.83; O 0.84 0.32 2.92; O -1.69 -2.53 -0.69; O -2.61 1.88 -0.36; O 3.00 -1.18 0.58", "formation_energy_eV": {"r²SCAN": 3.5, "HSE06": 3.57, "DD-PBE0": 4.3, "HISS": 4.6}, "of_which_the_images'_correction_in_r²SCAN_eV": 0.4, "a_lower_form_one_hop_away": {"hop": "the vacancy moves", "barrier_in_r²SCAN_eV": 0.96, "formation_energy_eV": {"r²SCAN": 3.07, "HSE06": 3.22, "DD-PBE0": 3.95, "HISS": 4.24, "HSE06, relaxed": 3.27}}}, {"charge": "+1", "starting_structures": "2, of which 1 gave electrons to the conduction band", "trapped_electrons": {"of_the_highest_filled_level": "W with 5 O has 43% (and gains 0.39 e)"}, "has_settled_at_another_O_site": {"its_metals_(and_how_many_O_each_has)": "W at 1.89 Å (6 O), In at 2.14 Å (5 O), In at 2.30 Å (6 O)", "Bader_charge_e": -1.18, "electron's_potential_energy_over_the_mean_at_O_eV": -0.16}, "from_the_chosen_site_Å": 2.62, "film's_change": {"furthest_move": "W by 1.69 Å", "move_over_0.5_Å": "1 W, 7 O and 4 In", "bonds_broken": "6 In–O and 2 W–O", "bonds_made": "5 In–O and 3 W–O"}, "trapped_electrons'_Kohn–Sham_level_eV": {"r²SCAN": -0.83, "HSE06": -1.54, "DD-PBE0": -2.32, "HISS": -2.41, "HSE06, relaxed": -1.41}, "formation_energy_eV": {"r²SCAN": 7.17, "HSE06": 7.11, "DD-PBE0": 7.51, "HISS": 8.0, "HSE06, relaxed": 7.06}, "of_which_the_images'_correction_in_r²SCAN_eV": 0.1}, {"charge": "0", "starting_structures": "64, of which 41 gave electrons to the conduction band and 11 went to another place or bonding", "trapped_electrons": {"in_a_bond_or_lone_pair_whose_level_is_mixed_with_r²SCAN's_highest_valence_state,_or_lies_under_it": "In with 4 O (and gains 0.62 e), W with 4 O (and gains 0.54 e)", "closest_of_those_metals": "In–W at 2.86 Å, against 4.29 in the perfect film"}, "has_settled_at_another_O_site": {"its_metals_(and_how_many_O_each_has)": "W at 1.81 Å (6 O), In at 2.12 Å (5 O)", "Bader_charge_e": -1.11, "electron's_potential_energy_over_the_mean_at_O_eV": -0.41}, "from_the_chosen_site_Å": 2.87, "film's_change": {"furthest_move": "O by 2.85 Å", "move_over_0.5_Å": "11 O, 2 W and 3 In", "bonds_broken": "6 In–O and 2 W–O", "bonds_made": "7 In–O and 3 W–O"}, "atoms_within_3.5_Å_xyz": "O 1.66 -0.22 0.48; O -0.08 -0.58 -1.83; W -0.67 -1.97 -0.34; W 1.71 -0.42 -1.27; In -2.14 0.40 0.32; O -0.71 -2.31 1.40; O 1.04 -2.48 -0.83; O 1.90 1.22 -1.87; O -0.78 3.09 0.36; O 0.47 -0.15 3.20; O -2.08 1.42 2.24; In 2.38 -0.22 2.51; O -0.81 2.49 -2.29", "trapped_electrons'_Kohn–Sham_level_eV": {"HSE06": -2.37, "DD-PBE0": -3.13, "HISS": -3.09, "HSE06, relaxed": -2.27}, "formation_energy_eV": {"r²SCAN": 6.03, "HSE06": 5.77, "DD-PBE0": 5.8, "HISS": 6.3, "HSE06, relaxed": 5.73}, "formation_energy_at_the_chosen_site,_before_it_settles_eV": {"r²SCAN": 6.68, "HSE06": 6.24, "DD-PBE0": 6.28, "HISS": 6.68, "HSE06, relaxed": 6.2}}], "level_(+2/0)_from_the_conduction_edge_eV": {"r²SCAN": 1.26, "HSE06": 1.1, "DD-PBE0": 0.75, "HISS": 0.85}, "that_level_with_the_lower_forms_one_hop_away_eV": {"r²SCAN": 1.48, "HSE06": 1.27, "DD-PBE0": 0.93, "HISS": 1.03, "HSE06, relaxed": 1.23}, "stable_charge_at_the_conduction_edge,_before_any_hop": {"r²SCAN": "+2", "HSE06": "+2", "DD-PBE0": "+2", "HISS": "+2"}, "those_methods_agree_on_it": true, "notes": ["At charge +2, relaxing in HSE06 led to another structure, with a move of 0.6 Å, so that has no value.", "At charge 0, the first starts gave no form, so further ones moved metals or an O by 1 to 3 Å, and how fast this one arises is unknown.", "At charge 0, a start in which the vacancy went to another site lay 2.9 eV lower in the search.", "At charge 0, the film doesn't go back once the defect is undone, but in r²SCAN stays 2.53 eV over where it began."], "note_on_the_runs": "A run of rough relaxations has up to four, with the time of all and the steps of the longest.", "run_times": ["rough r²SCAN relaxations of a search, in our DFT code, 50 runs (164 to 165 atoms): 94 to 2,641 s each on 4 vCPUs (AMD EPYC, Intel Xeon).", "relaxations with a learned potential, and not DFT (164 atoms): 6 s on one shared H100.", "r²SCAN relaxation and single point, in our DFT code, 6 runs (164 to 165 atoms): 231 to 1,077 s each on 8 vCPUs (AMD EPYC, Intel Xeon).", "single points in HSE06, DD-PBE0, HISS, with the search for lower states, in our DFT code, 5 runs (164 to 165 atoms): 43 to 137 s each on one H100.", "HSE06 relaxation and single point, in our DFT code, 5 runs (164 to 165 atoms): 25 to 51 s each on one H100.", "the molecule O₂ in each method, in our DFT code (2 atoms): 322 s on 8 vCPUs (Intel Xeon).", "r²SCAN force constants by finite differences, in our DFT code (165 atoms): 339 s on 8 vCPUs (AMD EPYC).", "single points in r²SCAN, HSE06, DD-PBE0, HISS, with the search for lower states, in our DFT code (165 atoms): 135 s on one H100.", "single points in HSE06, with the search for lower states, in our DFT code (165 atoms): 40 s on one H100."]}